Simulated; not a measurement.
{"formula": "Tl5BiS4", "space_group": "C2/m", "property": "band gap", "method": {"name": "HSE06, without phonons or spin–orbit coupling, but for the values that name the coupling", "program": "dft", "known_error": "In our tests on 56 compounds of Tl, Pb or Bi, HSE06 without spin–orbit coupling missed the measured gap by 0.5 eV on average, and was usually too wide."}, "notes": ["HSE06's band edges were sought on its k-mesh, at points where the ground state's bands lie at or near their edges, and where its own levels pointed to a narrower gap. So a place that symmetry doesn't fix is usually taken from those bands, and is only rough.", "The change that spin–orbit coupling makes to the gap is from HSE06 made self-consistent with it.", "In our tests on 16 gaps under 4 eV, HSE06 with the coupling was 0.2 eV narrower than measured on average, and it can be 1 eV narrower in an ionic crystal.", "Coordinates of k are in the reciprocal axes of the conventional cell."], "structure": {"cell": {"a": 17.992, "b": 4.122, "c": 8.269, "beta": 111.9}, "sites": [["Tl", "2a", 0, 0, 0], ["Tl", "4i", 0.3014, 0, 0.1897], ["Tl", "4i", 0.3459, 0, 0.7121], ["Bi", "2c", 0, 0, 0.5], ["S", "4i", 0.1619, 0, 0.5354], ["S", "4i", 0.4664, 0, 0.2477]], "relaxed_in": "r²SCAN+rVV10", "starting_structure": "a calculated one from the Alexandria database"}, "values": {"band_gap_eV": 0.84, "gap_type": "indirect", "valence_top_at": "near k = (0.12, 0, −0.37)", "conduction_bottom_at": "near k = (0.6, 0.43, −0.16)", "least_direct_gap_eV": 1.05, "least_direct_gap_at": "zone-boundary point k = (0.5, 0.5, 0)", "band_gap_with_spin_orbit_eV": 0.68, "least_direct_gap_with_spin_orbit_eV": 0.75}, "ground_state": {"method": "r²SCAN+rVV10", "program": "dft", "energy_above_hull_meV_per_atom": 22, "band_gap_eV": 0.65, "band_gap_with_spin_orbit_eV": 0.49, "magnetic_order": "none"}, "notes_on_the_results": {"notes": ["The coupling changes the ground state's gap by at most a third, and on average narrows its direct gaps by under a third of the least one, so the bands are taken not to be inverted by it."]}, "run_times": {"this_property": ["HSE06 single point with band energies, 3 runs (10 atoms): from 9 s (20 k-points, bands at 8 k-points) to 18 s (36 k-points, bands at 7 k-points) on 16 vCPUs, summing to 44 s.", "HSE06+SOC single point with band energies (10 atoms, 36 k-points, bands at 2 k-points): 3.0 min on 16 vCPUs (Intel Xeon).", "Together these used 60 vCPU-minutes."]}}